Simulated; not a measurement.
{"formula": "Y5Co2O12", "space_group": "P1", "property": "phonon spectrum", "method": {"name": "harmonic phonons by finite displacements in r²SCAN+U", "program": "The DFT code for the forces and phonopy 4.13 for the interpolation, with our own scripts for the force constants and sums", "known_error": "In our tests of r²SCAN on magnetic insulators, mostly with a U, the highest optical frequency at Γ, without any longitudinal shift, was typically 1% from the measured one and at worst 35% (17 crystals), and the entropy, which lacks the spins' part, up to 22% too low (4)."}, "notes": ["The force constants are from frozen waves at 8 distinct wavevectors, on a superlattice that is at least 11 Å across.", "The LO–TO splitting is from Born charges and ε∞ found by perturbation theory with PBEsol+U, on the crystal as relaxed in PBEsol+U, with a U of 3.32 eV on Co, so the longitudinal modes and the highest frequency are less sure than the rest.", "The optical frequencies at Γ are without the shift of the longitudinal modes.", "The sums over the modes are given whether or not the crystal survives to each temperature, and leave out anharmonicity, thermal expansion and the spins' part.", "An instability between the calculated wavevectors could be missed, as could a weak one to a uniform strain.", "The Debye temperature is that of a Debye spectrum with the same mean frequency, and can lie far from the usual one, which rests on the sound waves.", "The dispersion's lines are in the reciprocal axes of the conventional cell, and run from Γ up to the wave that doubles the primitive cell. A point with * is interpolated, which is least sure for the lowest branches, and can make a real mode imaginary. At ζ = 0 the longitudinal modes have their shift for that direction.", "Wavevectors q are in the reciprocal axes of the conventional cell.", "The remaining notes are on the crystal's structure and ground state.", "In our tests on oxides, the gap in r²SCAN with a U missed measured ones by 0.5 eV on average, and was about as often too wide as too narrow.", "r²SCAN+U can choose the wrong magnetic order, or give one to a crystal that really has none.", "With a U, an order of the d orbitals can distort a crystal far more than it really does."], "caution": "Some of these results are doubtful; see the notes after them.", "structure": {"cell": {"a": 5.716, "b": 6.695, "c": 7.147, "alpha": 105.46, "beta": 90.1, "gamma": 115.22}, "sites": [["Y", "1a", 0, 0, 0], ["Y", "1a", 0.0016, 0.9947, 0.4781], ["Y", "1a", 0.3071, 0.6119, 0.1426], ["Y", "1a", 0.6125, 0.2241, 0.2872], ["Y", "1a", 0.617, 0.227, 0.809], ["Co", "1a", 0.0725, 0.611, 0.6441], ["Co", "1a", 0.5601, 0.6114, 0.6429], ["O", "1a", 0.2084, 0.9223, 0.7202], ["O", "1a", 0.2103, 0.9157, 0.2185], ["O", "1a", 0.3107, 0.6131, 0.8162], ["O", "1a", 0.3143, 0.6094, 0.4739], ["O", "1a", 0.404, 0.3051, 0.065], ["O", "1a", 0.4091, 0.2916, 0.566], ["O", "1a", 0.7107, 0.918, 0.2212], ["O", "1a", 0.7282, 0.9311, 0.7217], ["O", "1a", 0.8115, 0.6118, 0.8172], ["O", "1a", 0.8155, 0.611, 0.4668], ["O", "1a", 0.8972, 0.3001, 0.5657], ["O", "1a", 0.9067, 0.308, 0.0683]], "relaxed_in": "r²SCAN+U (U = 2.3 eV on Co)", "starting_structure": "a guess, made by putting other elements into another crystal's structure, and relaxing or resizing it with learned potentials"}, "values": {"has_imaginary_modes": false, "highest_frequency_cm-1": 701, "optical_frequencies_at_gamma_cm-1": [135, 136, 143, 149, 158, 169, 177, 185, 196, 196, 219, 224, 234, 247, 254, 265, 272, 305, 310, 321, 329, 335, 342, 348, 354, 361, 367, 370, 378, 383, 392, 398, 402, 423, 432, 435, 437, 442, 472, 477, 492, 508, 511, 521, 522, 535, 565, 580, 596, 599, 613, 622, 635, 665], "highest_longitudinal_frequency_at_gamma_cm-1": 669, "frequencies_at_zone_boundary_cm-1": {"q = (0, 0, 1/2)": [81, 81, 83, 97, 144, 149, 161, 162, 170, 171, 184, 188, 190, 202, 234, 243, 257, 262, 267, 268, 298, 313, 318, 329, 336, 345, 350, 354, 358, 366, 376, 388, 396, 398, 410, 414, 419, 431, 439, 442, 474, 478, 486, 507, 509, 513, 520, 526, 542, 566, 586, 591, 598, 603, 622, 663, 671], "q = (0, 1/2, 0)": [92, 100, 107, 108, 137, 137, 160, 167, 172, 174, 176, 187, 192, 196, 222, 248, 252, 259, 268, 283, 290, 314, 321, 330, 331, 342, 348, 355, 362, 373, 379, 385, 388, 397, 399, 405, 408, 428, 437, 444, 471, 481, 490, 498, 504, 506, 516, 531, 546, 565, 574, 587, 613, 625, 627, 667, 701], "q = (0, 1/2, 1/2)": [100, 109, 118, 123, 136, 140, 148, 150, 170, 171, 183, 197, 213, 224, 226, 229, 241, 248, 266, 272, 280, 311, 323, 325, 338, 347, 351, 354, 356, 375, 379, 382, 396, 397, 402, 405, 418, 431, 440, 443, 469, 472, 481, 499, 502, 505, 522, 539, 546, 556, 567, 590, 595, 619, 656, 663, 693], "q = (1/2, 1/2, 0)": [106, 110, 119, 121, 122, 140, 154, 156, 161, 164, 180, 194, 213, 218, 228, 236, 244, 253, 257, 278, 288, 299, 322, 326, 340, 344, 360, 367, 368, 381, 383, 393, 407, 411, 414, 427, 431, 438, 441, 441, 449, 481, 488, 492, 502, 507, 518, 538, 541, 566, 571, 590, 602, 622, 640, 645, 656], "q = (1/2, 0, 0)": [106, 111, 118, 120, 123, 141, 153, 154, 160, 162, 180, 196, 213, 219, 228, 237, 243, 255, 257, 278, 288, 299, 322, 327, 342, 348, 361, 366, 369, 382, 389, 391, 403, 410, 415, 430, 432, 436, 439, 444, 446, 476, 487, 491, 502, 506, 515, 534, 540, 566, 573, 590, 604, 622, 642, 647, 656], "q = (1/2, 1/2, 1/2)": [106, 118, 130, 132, 141, 149, 151, 154, 160, 181, 190, 195, 203, 213, 222, 232, 235, 256, 265, 274, 282, 290, 324, 335, 340, 352, 356, 360, 372, 378, 382, 398, 406, 407, 415, 421, 427, 441, 442, 445, 460, 471, 488, 497, 499, 506, 520, 537, 552, 566, 573, 589, 598, 616, 636, 646, 646], "q = (1/2, 0, 1/2)": [107, 116, 130, 132, 143, 147, 150, 153, 161, 182, 190, 195, 203, 213, 223, 232, 238, 257, 265, 274, 283, 290, 326, 335, 344, 348, 357, 361, 367, 373, 379, 400, 409, 410, 413, 421, 428, 441, 442, 444, 463, 474, 488, 492, 502, 505, 513, 530, 553, 565, 572, 589, 599, 616, 640, 645, 647]}, "dispersion_cm-1": {"(ζ, 0, 0)": {"ζ = 0": [0, 0, 0, 135, 137, 143, 149, 158, 169, 177, 185, 196, 196, 219, 225, 235, 247, 254, 265, 274, 306, 310, 322, 332, 341, 343, 351, 361, 367, 368, 378, 381, 389, 394, 402, 408, 423, 432, 436, 439, 471, 472, 478, 506, 508, 519, 521, 535, 540, 566, 590, 599, 601, 613, 626, 638, 665], "ζ = 1/4*": [54, 65, 114, 126, 138, 145, 149, 158, 162, 170, 181, 185, 195, 218, 228, 243, 249, 255, 258, 267, 299, 320, 326, 335, 342, 348, 354, 361, 366, 375, 382, 383, 389, 397, 405, 415, 423, 431, 436, 457, 464, 471, 482, 498, 504, 511, 524, 528, 540, 567, 592, 595, 601, 619, 629, 641, 661], "ζ = 1/2": [106, 111, 118, 120, 123, 141, 153, 154, 160, 162, 180, 196, 213, 219, 228, 237, 243, 255, 257, 278, 288, 299, 322, 327, 342, 348, 361, 366, 369, 382, 389, 391, 403, 410, 415, 430, 432, 436, 439, 444, 446, 476, 487, 491, 502, 506, 515, 534, 540, 566, 573, 590, 604, 622, 642, 647, 656]}, "(0, ζ, 0)": {"ζ = 0": [0, 0, 0, 135, 136, 143, 149, 159, 169, 177, 187, 196, 196, 220, 228, 236, 247, 254, 265, 288, 305, 310, 321, 329, 335, 343, 348, 356, 361, 367, 378, 382, 392, 394, 398, 402, 424, 432, 437, 442, 471, 477, 487, 492, 508, 511, 521, 529, 535, 566, 596, 598, 610, 619, 626, 665, 669], "ζ = 1/4*": [54, 56, 109, 120, 132, 144, 154, 161, 163, 168, 181, 187, 190, 222, 225, 245, 255, 256, 262, 286, 294, 309, 319, 329, 339, 345, 350, 359, 364, 369, 376, 383, 389, 393, 397, 401, 422, 429, 437, 443, 468, 473, 493, 498, 507, 510, 515, 530, 547, 563, 573, 603, 611, 618, 629, 665, 687], "ζ = 1/2": [92, 100, 107, 108, 137, 137, 160, 167, 172, 174, 176, 187, 192, 196, 222, 248, 252, 259, 268, 283, 290, 314, 321, 330, 331, 342, 348, 355, 362, 373, 379, 385, 388, 397, 399, 405, 408, 428, 437, 444, 471, 481, 490, 498, 504, 506, 516, 531, 546, 565, 574, 587, 613, 625, 627, 667, 701]}, "(0, 0, ζ)": {"ζ = 0": [0, 0, 0, 135, 136, 146, 149, 158, 169, 177, 191, 196, 197, 222, 233, 243, 247, 255, 265, 273, 305, 310, 321, 329, 335, 344, 348, 355, 363, 369, 378, 383, 391, 398, 402, 410, 425, 432, 437, 442, 471, 477, 492, 502, 509, 511, 521, 523, 535, 565, 580, 596, 599, 617, 622, 651, 665], "ζ = 1/4*": [42, 47, 83, 116, 124, 143, 158, 162, 168, 177, 192, 194, 197, 213, 230, 237, 255, 260, 265, 270, 301, 311, 320, 329, 336, 344, 351, 355, 358, 367, 377, 388, 392, 398, 404, 413, 422, 432, 438, 441, 473, 477, 488, 507, 509, 512, 521, 524, 536, 568, 582, 595, 599, 608, 622, 659, 668], "ζ = 1/2": [81, 81, 83, 97, 144, 149, 161, 162, 170, 171, 184, 188, 190, 202, 234, 243, 257, 262, 267, 268, 298, 313, 318, 329, 336, 345, 350, 354, 358, 366, 376, 388, 396, 398, 410, 414, 419, 431, 439, 442, 474, 478, 486, 507, 509, 513, 520, 526, 542, 566, 586, 591, 598, 603, 622, 663, 671]}}, "density_of_states": {"bin_width_cm-1": 40, "percent_of_modes": [0, 1, 4, 9, 8, 6, 7, 4, 10, 10, 9, 6, 8, 4, 6, 4, 3, 0]}, "mean_frequency_cm-1": 361, "mean_frequency_by_element_cm-1": {"Y": 194, "Co": 343, "O": 434}, "debye_temperature_of_the_mean_frequency_K": 693, "widest_gap_cm-1": 0, "zero_point_energy_meV_per_atom": 67.2, "vibrational_free_energy_meV_per_atom": {"50 K": 67, "100 K": 66, "200 K": 59, "298 K": 45, "600 K": -36, "1000 K": -197}, "vibrational_entropy_J_per_K_mol_atoms": {"50 K": 0.7, "100 K": 3.4, "200 K": 10.6, "298 K": 17.5, "600 K": 32.5, "1000 K": 44.7}, "isochoric_heat_capacity_J_per_K_mol_atoms": {"50 K": 1.8, "100 K": 6.6, "200 K": 14.8, "298 K": 19.1, "600 K": 23.2, "1000 K": 24.3}, "isochoric_specific_heat_at_298_K_J_per_g_K": 0.481, "mean_on_site_force_constant_N_per_m": {"Y": 231, "Co": 495, "O": 193}, "rms_displacement_along_one_axis_at_298_K_Å": {"Y": 0.062, "Co": 0.055, "O": 0.072}, "rms_displacement_along_one_axis_at_0_K_Å": {"Y": 0.034, "Co": 0.033, "O": 0.053}, "rms_displacement_by_axis_at_298_K_Å": {"Y": {"a": 0.062, "b": 0.06, "c": 0.063}, "Co": {"a": 0.053, "b": 0.054, "c": 0.057}, "O": {"a": 0.07, "b": 0.071, "c": 0.075}}}, "ground_state": {"method": "r²SCAN+U", "program": "dft", "energy_above_hull_meV_per_atom": 22, "magnetic_order": "antiferromagnetic"}, "notes_on_the_results": {"notes": ["The zone's boundary is listed only where a wave doubles the cell. The softest mode there has 37% of its kinetic energy on Y, 33% on Co and 30% on O, and moves the atoms mostly along a.", "The spectrum has no gap wider than 6 cm⁻¹.", "The forces are those of its calculated antiferromagnetic order at 0 K.", "Its d or f orbitals are ordered, and how its modes split depends on which of their states the search found.", "The remaining notes are on the crystal's structure and ground state.", "The crystal's structure is within 0.1 Å of space group C2.", "The crystal's relaxation began in space group C2/m with 19 atoms in the primitive cell, and didn't keep that symmetry."]}, "run_times": {"this_property": ["r²SCAN+U single point, 514 runs (spin-polarised): from 2.0 min (38 atoms, 144 k-points) to 12 min (76 atoms, 72 k-points) on 16 vCPUs, summing to 53 h.", "PBEsol+U single point, 7 runs (38 atoms, spin-polarised): from 33 s (24 k-points) to 1.9 min (96 k-points) on 16 vCPUs (AMD EPYC), summing to 5.9 min.", "PBEsol+U search for the lowest filling of the orbitals (38 atoms, 8 k-points, spin-polarised, light settings): 3.4 min on 16 vCPUs (AMD EPYC).", "PBEsol+U relaxation, 2 runs (38 atoms, spin-polarised): 1.8 min (96 k-points, 2 steps) and 3.1 min (48 k-points, 10 steps) on 16 vCPUs (AMD EPYC).", "PBEsol+U single point with band energies, 3 runs (38 atoms, 96 k-points, spin-polarised): from 94 s (bands at 15 k-points) to 3.8 min (bands at 177 k-points) on 16 vCPUs (AMD EPYC), summing to 7.5 min.", "PBEsol+U DFPT permittivity and Born charges with their ground state (38 atoms, 96 k-points, 384-point k-mesh for the field's response in a reduced basis, spin-polarised): 39 min on 32 vCPUs (Intel Xeon).", "phonopy, phonon spectrum and thermal properties from given force constants (19 atoms): 25 s on 4 vCPUs (Intel Xeon).", "phonopy, phonon density of states from given force constants (19 atoms): 10 s on 4 vCPUs (Intel Xeon).", "phonopy, phonon dispersion from given force constants (19 atoms): 2 s on 4 vCPUs (Intel Xeon).", "Together these used 875 vCPU-hours."]}}